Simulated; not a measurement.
{"formula": "CaPd2P2", "space_group": "P4/mmm", "property": "optical response and colour of a metal", "method": {"name": "r²SCAN", "program": "dft", "known_error": "In our tests on 21 metals, its reflectance near 633 nm missed the measured one by 4 percentage points in the median, but by 19 to 28 in copper, TiN and AuAl₂, and in an earlier test by 38 in VN."}, "notes": ["The spectrum is that of independent particles, without local fields or spin–orbit coupling. The free electrons' damping isn't calculated, but taken as 0.1 eV. The transitions between bands are smeared by 0.1 eV, and their lifetimes, which would smooth peaks and dips, are left out.", "A reflectance is a flat surface's at normal incidence, and the colour is that of its mirror reflection in daylight. They and ε are means over polarisations. The film is free-standing and has that mean ε, and the sunlight is AM1.5G. The sphere is far smaller than the wavelength, and a value for a range is a mean over photon energy.", "The lowest plasmon is taken as the first energy at which ε₁ rises through zero with an ε₂ under 2, or under 5 if that zero is sharp. The strongest peak of energy loss can lie far higher. Over 8 eV ε₁ often grazes zero, so the plasmon can be many eV wide, and another zero could have counted. Its energy hasn't been tested against measurement."], "caution": "The crystal's structure or ground state is in some doubt; see the notes after the results.", "values": {"unscreened_plasma_energy_of_free_electrons_eV": 4.69, "least_unscreened_plasma_energy_over_polarisations_eV": 4.46, "polarisation_of_plasmon_and_onset": "along c", "lowest_plasmon_eV": 15.55, "interband_onset_eV": null, "reflectance_percent": {"450 nm": 37, "550 nm": 41, "633 nm": 43, "650 nm": 44}, "permittivity_at_633_nm": {"ε1": -0.1, "ε2": 10}, "interband_ε2": {"0.5 eV": 50, "0.75 eV": 44, "1 eV": 17, "1.25 eV": 12, "1.5 eV": 11, "2 eV": 9.8, "3 eV": 7.0, "5 eV": 7.5}, "plasmonic_quality_−ε1/ε2_at_633_nm": 0.01, "colour_CIELAB": {"L*": 71, "a*": -3, "b*": 5, "C*": 6}, "sunlight_absorbed_by_an_opaque_piece_percent": 45, "daylight_through_a_10_nm_film_percent": 38, "width_of_hyperbolic_range_eV": 0.0, "absorption_of_a_small_sphere_in_water_um2_per_um3": {"400 to 700 nm": 23, "700 to 1350 nm": 9.8}, "mean_interband_ε2_from_800_to_2500_nm": 26}, "structure": {"cell": {"a": 4.103, "c": 5.009}, "sites": [["Ca", "1a", 0, 0, 0], ["Pd", "2e", 0, 0.5, 0.5], ["P", "2h", 0.5, 0.5, 0.2198]], "relaxed_in": "r²SCAN", "starting_structure": "a calculated one from the Alexandria database"}, "ground_state": {"method": "r²SCAN", "program": "dft", "energy_above_hull_meV_per_atom": 39, "magnetic_order": "none"}, "notes_on_the_results": {"notes": ["The free electrons' plasma energy is 4.69 eV (4.5 across c and 5.1 along c). The plasmon is given for light polarised along c, where the crystal conducts best. That polarisation's ε₁ first rises through zero at 1.78 eV, but with an ε₂ of 14 that is too damped to count as a plasmon. The lowest zero that is sharp, or has little loss, is the plasmon at 15.55 eV.", "Up to 8 eV, the mean ε₂ of the transitions between bands has local peaks of 51 at 0.6 eV and 7.1 at 6.5 eV. For light polarised along c, the ε₂ of the transitions between bands is already over 1 at 0.3 eV, the lowest energy that is looked at, so no onset is given. A clear window, in which it stays under 1 just above the plasmon, is looked for only where the plasmon lies under 5 eV.", "At 633 nm, by axis, ε is −0.69 + 7.9i across c and 1.1 + 15i along c. Depending on the polarisation, it reflects 40% across c and 47% along c, a contrast of 7 points.", "The absorption of a small sphere of it in water has no strong, clear peak between 0.5 and 5 eV, but rises to 47 μm² per μm³ by 5 eV. The sphere's plasmon needs ε₁ near −3.5 and a small ε₂.", "From 6.45 eV to 8 eV, the highest that is looked at, ε₁ is negative for one polarisation and positive for another, and that is the widest of several such stretches. But to count as hyperbolic it has to be larger in size than ε₂ in both, and no such range is 0.05 eV wide. Within that stretch it comes nearest at 7.44 eV, where ε is 2.1 + 4.7i across c and −1.8 + 6.3i along c.", "The remaining notes are on the crystal's structure and ground state.", "The crystal lies 39 meV per atom above another structure of this formula, one from the Materials Project in space group I4/mmm."]}, "run_times": {"this_property": ["r²SCAN single point with independent-particle optics (5 atoms, 720 k-points, 180-point k-mesh for the optics, 71 bands, k·p interpolation between the k-points): 33 s on 4 vCPUs (AMD EPYC)."]}}